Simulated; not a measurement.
{"formula": "K2HgI3Br", "space_group": "Ama2", "property": "Bader charges", "method": {"name": "r²SCAN+rVV10, with Bader's analysis of the density", "program": "our DFT code", "known_error": "In our tests on over 100 crystals, our DFT code's and VASP's mean charges of an element differed by 0.01 e in the median, and by about 0.3 e at most, in perchlorates, where our DFT code's match a calculation with all the electrons."}, "notes": ["A Bader charge is not an oxidation state: in a salt it's usually smaller, and in an alloy it also counts how the atoms share the space.", "Our own script averages the atoms' charges, and gives any maximum of the density on a bond between two like atoms of a non-metal or metalloid to those atoms.", "The values leave out spin–orbit coupling.", "The remaining notes are on the crystal's structure and ground state.", "The gap of a halide in r²SCAN+rVV10 is typically 25 to 35% too narrow, by our tests.", "With spin–orbit coupling a gap in r²SCAN+rVV10 is usually too narrow, so it needn't be nearer the real one than the gap without."], "structure": {"cell": {"a": 11.467, "b": 11.538, "c": 8.358}, "sites": [["K", "4a", 0, 0, -0.0009], ["K", "4b", 0.25, 0.1966, 0.5], ["Hg", "4b", 0.25, 0.2795, 0.9956], ["I", "4b", 0.25, 0.4459, 0.2375], ["I", "8c", 0.0477, 0.278, 0.8091], ["Br", "4b", 0.25, 0.0715, 0.1587]], "relaxed_in": "r²SCAN+rVV10", "starting_structure": "a calculated one, made by putting other elements into a structure from the Materials Project or the Crystallography Open Database and relaxing it with the learned potential PET-OMat"}, "values": {"mean_charges_e": {"K": 0.84, "Hg": 0.48, "I": -0.5, "Br": -0.65}, "mean_basin_volumes_Å3": {"K": 22.7, "Hg": 26.3, "I": 51.9, "Br": 39.8}}, "ground_state": {"method": "r²SCAN+rVV10", "program": "our DFT code", "energy_above_hull_meV_per_atom": 4, "magnetic_order": "none"}, "notes_on_the_results": {"notes": ["The basins leave out 3% of the cell, where the density is under 0.001 electrons per bohr³."]}, "run_times": {"this_property": ["Our DFT code, r²SCAN+rVV10 single point with Bader charges (14 atoms, 96 k-points): 39 s on 16 vCPUs (Intel Xeon)."]}}